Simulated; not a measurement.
{"formula": "ScCo4In", "space_group": "F-43m", "property": "magnetic moments under pressure", "method": {"name": "r²SCAN, from cells of slightly less and more volume with the shape and atoms relaxed, at 0 K", "program": "dft", "known_error": "In our tests of r²SCAN on three strongly magnetic metals, the net moment's fall with pressure was within 12% of the measured one in two of them, but three times too small in YFe₂, and in 29 crystals whose d ln m/d ln V was 1 or more, another meta-GGA found no magnetic order in half, and typically differed by a factor of two in the rest."}, "notes": ["The remaining notes are on the crystal's structure and ground state.", "r²SCAN puts the magnetic metals Cr, Fe and Co too low in energy beside many of their compounds, so one that has been made can seem unstable, most of all where that element is among its competing phases.", "r²SCAN can give a metal moments that are too large, or that the real one lacks, and can choose the wrong order."], "caution": "Some of these results are doubtful; see the notes after them.", "structure": {"cell": {"a": 6.929}, "sites": [["Sc", "4a", 0, 0, 0], ["Co", "16e", 0.6258, 0.6258, 0.6258], ["In", "4c", 0.25, 0.25, 0.25]], "relaxed_in": "r²SCAN", "starting_structure": "a calculated one from the Alexandria database"}, "values": {"log_moment_slope_with_log_volume": 0.97, "hydrostatic_bulk_modulus_GPa": 139}, "ground_state": {"method": "r²SCAN", "program": "dft", "energy_above_hull_meV_per_atom": 7, "magnetic_order": "ferromagnetic"}, "notes_on_the_results": {"notes": ["With 2% less and more volume (steps of 0.02 in ln V), and the shape and atoms relaxed, in the same magnetic order, the pressure changes by +2.85 and −2.70 GPa, which is a bulk modulus of 139 GPa.", "The integral of the spin density's size, which is 1.43 μB per atom, changes by −2.18% when squeezed and by +1.70% when stretched, so d ln m/d ln V is 0.97. The net moment changes by −0.138 and +0.099 μB per formula unit.", "Its elastic constants didn't settle whether the structure is mechanically stable, and these results are for it with its symmetry kept."]}, "run_times": {"this_property": ["r²SCAN relaxation in a fixed cell, 3 runs (6 atoms, 1,024 k-points, spin-polarised): from 5 s (1 step) to 7 s (3 steps) on 16 vCPUs (AMD EPYC), summing to 19 s."]}}